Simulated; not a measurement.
{"formula": "TlTbW2O8", "space_group": "C2/c", "property": "effective masses", "method": {"name": "r²SCAN without spin–orbit coupling or phonons, as the bare bands' conductivity masses, averaged over each edge's carriers at 300 K", "program": "Our DFT code and BoltzTraP2 26.3.1", "known_error": "We have no test with 4f electrons in the core, and in our tests against HSE06 with spin–orbit coupling, r²SCAN's mean masses were 8% off for the electrons of 12 semiconductors and 13% off for the holes of nine, which were mostly too light."}, "notes": ["A carrier's mass is the harmonic mean over directions.", "The distance to the next band is the least at one k-point, among the states within 0.1 eV of the edge.", "Spin–orbit coupling on its heavy atoms can change the masses markedly.", "Real 4f levels, which are left out, can lie within the gap, and then take the place of a band edge.", "Coordinates of k are in the reciprocal axes of the conventional cell.", "The remaining notes are on the crystal's structure and ground state.", "Tb is calculated as trivalent, with its 4f electrons held in the core, so their moment and levels are left out. Its PAW file is pslibrary's, regenerated with an added f projector that was set by agreement with VASP.", "Tb's filled 4f level can really lie above the anions' bands, and narrow the gap greatly.", "The gap in r²SCAN is usually too narrow, unless a real 4f level lies inside it.", "The ground state's values with spin–orbit coupling are our DFT code's without it, plus the changes that VASP finds in r²SCAN, since our DFT code can't add it with our PAW files that hold 4f electrons in the core."], "structure": {"cell": {"a": 10.694, "b": 10.492, "c": 7.546, "beta": 130.63}, "sites": [["Tl", "4e", 0, 0.2053, 0.25], ["Tb", "4e", 0, 0.7724, 0.25], ["W", "8f", 0.196, 0.4989, 0.7331], ["O", "8f", 0.0244, 0.3929, 0.9716], ["O", "8f", 0.1281, 0.08, 0.6908], ["O", "8f", 0.1896, 0.4276, 0.4412], ["O", "8f", 0.2276, 0.1574, 0.128]], "relaxed_in": "r²SCAN", "starting_structure": "a calculated one from the Materials Project"}, "values": {"electron_mass_mₑ": 2.1, "electron_masses_by_direction_mₑ": {"at 18° from c": 1.1, "at 18° from the normal to the bc plane": 2.8, "along b": 7.1}, "electron_density_of_states_mass_mₑ": 3.9, "effective_density_of_conduction_states_at_300_K_per_cm3": 1.9e+20, "conduction_bottom_at": "near k = (1, 0, −0.22)", "distance_to_the_next_conduction_band_eV": 0.22, "hole_mass_mₑ": 1.5, "hole_masses_by_direction_mₑ": {"along b": 1.3, "at 5° from [10−1]": 1.5, "at 21° from [101]": 1.8}, "hole_density_of_states_mass_mₑ": 1.5, "effective_density_of_valence_states_at_300_K_per_cm3": 4.4e+19, "valence_top_at": "zone-boundary point k = (0, 1, 0)", "distance_to_the_next_valence_band_eV": 0.09}, "ground_state": {"method": "r²SCAN", "program": "our DFT code", "energy_above_hull_meV_per_atom": 0, "magnetic_order_without_4f_moments": "none"}, "run_times": {"this_property": ["Our DFT code, r²SCAN single point with band energies, 5 runs (24 atoms, 3×3×3 k-mesh): from 11 s (bands at 55 k-points) to 43 s (bands at 320 k-points) on 16 vCPUs (Intel Xeon), summing to 2.4 min.", "Our DFT code, r²SCAN single point with band energies (24 atoms, 3×3×3 k-mesh, bands at 1 k-point): 26 s on 4 vCPUs (Intel Xeon).", "BoltzTraP2, band interpolation and Boltzmann transport (24 atoms, 6 bands, 572 irreducible k-points): 5 s on 4 vCPUs (AMD EPYC).", "Together these used 40 vCPU-minutes."]}}